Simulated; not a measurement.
{"formula": "TiCo6Ga5", "space_group": "Cmmm", "property": "relaxed structure and formation energy", "method": {"name": "r²SCAN", "program": "dft", "known_error": "On magnetic metals in our tests, it missed measured formation enthalpies by 0.08 eV per atom and volumes by 2% on average. Its competing phases and elements may have used any of our builds. Put on one zero, their energies agreed within 0.13 meV per atom in nine of ten, but about one magnetic run in fifty ended in another state."}, "notes": ["A learned potential took the relaxation's first steps, and DFT finished it. No distortion of lower symmetry was looked for, except any that an order of spins or orbitals brings, so the crystal may be unstable against one.", "The hull is built from a list of measured and predicted phases of these elements, in the same method. Most of those were relaxed by a learned potential and then loosely by DFT, which in a few left the potential's cell as it was.", "In our tests the cohesive energies of 22 transition metals missed by 0.4 eV per atom on average, and a compound carries its elements' errors in proportion.", "The states at the Fermi level are averaged over about 0.1 eV.", "A label such as Co1 counts that element's sites, in the structure's order.", "The formation energy is relative to ω-Ti (lower in r²SCAN than its usual form), ferromagnetic fcc Co (lower in r²SCAN than its usual form) and α-Ga.", "Our list of phases has no other structure of this formula, so none was compared.", "r²SCAN puts the magnetic metals Cr, Fe and Co too low in energy beside many of their compounds, so one that has been made can seem unstable, most of all where that element is among its competing phases. In our tests, the formation energies of CoSb, Co₂P, Zr₂Co, HfCo₂, FeGe, FeSi and Cr₃Si lay about 0.1 to 0.2 eV per atom above measured ones, but those of Pt's alloys with Cr or Fe (CrPt₃, FePt, FePt₃ and Fe₃Pt) lay about as far below.", "r²SCAN can give a metal moments that are too large, or that the real one lacks, and can choose the wrong order."], "structure": {"cell": {"a": 4.105, "b": 12.33, "c": 5.632}, "sites": [["Ti", "2a", 0, 0, 0], ["Co", "4l", 0, 0.5, 0.2553], ["Co", "8n", 0, 0.1675, 0.2514], ["Ga", "2d", 0, 0, 0.5], ["Ga", "4i", 0, 0.336, 0], ["Ga", "4j", 0, 0.3336, 0.5]], "relaxed_in": "r²SCAN", "before_relaxation": {"source": "a calculated one from the Alexandria database", "space_group": "Cmmm", "cell": {"a": 4.106, "b": 12.314, "c": 5.754}, "sites": [["Ti", "2a", 0, 0, 0], ["Co", "4l", 0, 0.5, 0.2547], ["Co", "8n", 0, 0.1679, 0.251], ["Ga", "2d", 0, 0, 0.5], ["Ga", "4i", 0, 0.3364, 0], ["Ga", "4j", 0, 0.3339, 0.5]]}}, "values": {"formation_energy_eV_per_atom": -0.291, "energy_above_hull_meV_per_atom": 5, "cohesive_energy_eV_per_atom": 4.23, "band_gap_eV": 0.0, "states_at_fermi_level_per_eV_per_atom": 0.28, "unenhanced_sommerfeld_coefficient_mJ_per_K2_per_mol_of_atoms": 0.65, "density_g_per_cm3": 8.74, "volume_Å3_per_atom": 11.88, "magnetic_order": "antiferromagnetic", "kind_of_order_is_decided_in_this_method": true, "net_moment_μB_per_formula_unit": 0.0, "dimensions_of_bonding": 3, "is_polar": false, "nearest_neighbours_Å": {"Co–Ga": 2.47, "Ti–Co": 2.5}, "neighbours": {"Ti": "8 Co (4 at 2.50 and 4 at 2.51 Å) and 6 Ga (2 at 2.82 and 4 at 2.88 Å)", "Co1": "6 Ga (4 at 2.47 and 2 at 2.48 Å), 2 Ti at 2.51 Å and 6 Co (1 at 2.76, 1 at 2.88 and 4 at 2.91 Å)", "Co2": "7 Ga at 2.48 to 2.51 Å, 1 Ti at 2.50 Å and 6 Co at 2.80 to 2.91 Å", "Ga1": "8 Co (4 at 2.47 and 4 at 2.50 Å), 2 Ti at 2.82 Å and 4 Ga at 2.90 Å", "Ga2": "8 Co (2 at 2.48, 4 at 2.49 and 2 at 2.51 Å), 2 Ga at 2.82 Å and 2 Ti at 2.88 Å", "Ga3": "8 Co (2 at 2.47 and 6 at 2.48 Å) and 6 Ga (2 at 2.82, 2 at 2.90 and 2 at 2.91 Å)"}, "lowest_mixture_of_other_formulas": [{"formula": "CoGa", "space_group": "Pm-3m", "share_of_atoms": 0.667, "formation_energy_eV_per_atom": -0.189, "structure_is_from": "the Materials Project"}, {"formula": "Co2TiGa", "space_group": "Fm-3m", "share_of_atoms": 0.333, "formation_energy_eV_per_atom": -0.509, "structure_is_from": "the Materials Project"}], "energy_above_that_mixture_meV_per_atom": 5}, "notes_on_the_results": {"notes": ["The relaxed crystal is itself among the listed phases, one from Alexandria."]}, "run_times": {"relaxation_and_ground_state": ["The learned potential PET-OMat, first guess at the structure, which DFT may not use (12 atoms): 8 s on 4 vCPUs (Intel Xeon).", "r²SCAN single point, 2 runs (12 atoms): 14 s (320 k-points, light settings) and 15 s (72 k-points, spin-polarised) on 4 vCPUs (AMD EPYC).", "r²SCAN single point, 41 runs (spin-polarised): from 7 s to 81 s (both of those: 12 atoms, 320 k-points, light settings) on 16 vCPUs (AMD EPYC), summing to 18 min.", "r²SCAN relaxation, 3 runs (spin-polarised): from 23 s (12 atoms, 270 k-points, 6 steps) to 68 s (24 atoms, 150 k-points, 6 steps) on 16 vCPUs (AMD EPYC), summing to 1.9 min.", "r²SCAN single point with band energies (12 atoms, 576 k-points, bands at 256 k-points, spin-polarised): 42 s on 16 vCPUs (AMD EPYC).", "Together these used 5.4 vCPU-hours."]}}